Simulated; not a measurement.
{"material": "amorphous AlLaO₃ on 4H-SiC", "family": "amorphous insulators on GaN and silicon carbide", "design": {"channel": "4H-SiC", "host": "La", "guest": "Al", "share": 0.5, "nitrogen": 0}, "what": "one cell of amorphous AlLaO₃", "formula": "Al21La21O63", "method": "Quenched from the melt with the learned potential PET-MAD, which also gave the vibrations, and relaxed with its cell in r²SCAN (our DFT code). The gap with vibrations is from one snapshot, so its difference from the gap at rest is noisy. A gap is at Γ. It passes over one filled level for every 20 anions, and up to as many empty ones that are spread over fewer than ten atoms. The optical permittivity is from r²SCAN in VASP.", "check_against_measurements": {"summary": "Barriers for holes were compared with 18 photoemission values from three groups, mostly of simple oxides on GaN. A change of insulator within one group's values was 0.63 eV off, against 1.03 eV for predicting no change, but among the metal oxides alone it was hardly better than predicting no change. Barriers for electrons failed the same check (1.6 eV off, no better than no change), and oxynitrides, the interface's own dipole and the other properties are unchecked.", "properties": {"barrier for holes": {"bar": "missed, with an error in a change of 0.63 eV, where 0.5 was allowed and predicting no change gives 1.03", "least_change_taken_as_resolved": "0.65 eV"}}, "failed": {"barrier for electrons": "an error in a change of 1.63 eV, against a bar of 0.50 and 1.60 for predicting no change"}}, "caveats": ["The hybrid's gaps of these glasses can miss those of real films by about 2 eV either way. Silica's is 9.9 eV against a measured 8.9 (Afanas'ev and Stesmans, 2000), and MgO's barriers on GaN are 2.3 eV for holes and 0.1 for electrons, against a measured 1.2 and 2.8 (Supardan and colleagues, 2019)."], "caution": "Some of these results are doubtful; see the notes after them.", "quench_ps": 14.1, "partly_crystallised": false, "density_g_cm3": 4.968, "optical_permittivity_zz": 3.497, "gap_ev": {"r2scan": 4.276, "hse06": 5.315, "dielectric_dependent_pbe0": 6.381, "dielectric_dependent_pbe0_with_vibrations": 5.979}, "cations": {"Al": {"anions_around": 4.19, "median_bond_angstrom": 1.775}, "La": {"anions_around": 6.952, "median_bond_angstrom": 2.503}}, "largest_force_left_ev_angstrom": 0.015, "structure_from_learned_potential": {"lattice_angstrom": [[11.495, 0.0, 0.0], [0.0, 11.495, 0.0], [0.0, 0.0, 11.495]], "sites_fractional": [["Al", 0.8689, 0.9937, 0.2099], ["O", 0.1736, 0.7938, 0.5725], ["O", 0.8544, 0.3569, 0.2361], ["Al", 0.2963, 0.8699, 0.6091], ["La", 0.7949, 0.1592, 0.7542], ["O", 0.1408, 0.1904, 0.1671], ["O", 0.9499, 0.131, 0.9196], ["La", 0.9228, 0.2529, 0.4367], ["O", 0.8163, 0.4859, 0.9105], ["O", 0.1544, 0.0212, 0.9031], ["O", 0.6043, 0.3894, 0.2436], ["O", 0.5017, 0.1562, 0.5406], ["O", 0.8194, 0.9339, 0.3463], ["O", 0.2772, 0.1747, 0.3969], ["La", 0.8357, 0.6778, 0.0548], ["Al", 0.2572, 0.283, 0.1316], ["La", 0.4202, 0.3356, 0.8496], ["O", 0.9343, 0.3288, 0.7493], ["Al", 0.1028, 0.0592, 0.2453], ["La", 0.4071, 0.4989, 0.303], ["O", 0.528, 0.6169, 0.1797], ["Al", 0.1689, 0.6596, 0.4958], ["Al", 0.1914, 0.0886, 0.4874], ["La", 0.8675, 0.6, 0.6441], ["O", 0.5933, 0.4212, 0.976], ["O", 0.5352, 0.8478, 0.2917], ["O", 0.4288, 0.8121, 0.5743], ["La", 0.6554, 0.0328, 0.4448], ["O", 0.0765, 0.571, 0.5882], ["O", 0.7797, 0.4288, 0.4414], ["O", 0.6687, 0.3212, 0.7538], ["O", 0.2245, 0.9674, 0.2146], ["Al", 0.4167, 0.092, 0.6452], ["Al", 0.4186, 0.21, 0.3502], ["O", 0.2857, 0.8844, 0.7627], ["La", 0.6036, 0.3463, 0.5486], ["O", 0.951, 0.1192, 0.2783], ["O", 0.7844, 0.7445, 0.8163], ["O", 0.1127, 0.1849, 0.5783], ["La", 0.9719, 0.5487, 0.3262], ["Al", 0.7274, 0.9811, 0.0334], ["O", 0.6514, 0.5536, 0.7473], ["Al", 0.6843, 0.4385, 0.8484], ["Al", 0.0166, 0.001, 0.9685], ["La", 0.9493, 0.2432, 0.1046], ["La", 0.1735, 0.7773, 0.1886], ["O", 0.3267, 0.1426, 0.7628], ["Al", 0.6506, 0.6834, 0.8272], ["O", 0.3264, 0.6874, 0.2876], ["O", 0.4063, 0.9786, 0.9371], ["La", 0.6737, 0.7188, 0.3819], ["La", 0.2315, 0.3562, 0.517], ["Al", 0.7378, 0.4422, 0.2905], ["Al", 0.5371, 0.5529, 0.0389], ["O", 0.0612, 0.3876, 0.4121], ["O", 0.396, 0.5492, 0.9773], ["O", 0.5386, 0.1226, 0.3039], ["O", 0.9536, 0.8817, 0.8974], ["O", 0.0974, 0.0058, 0.4023], ["O", 0.0357, 0.3721, 0.9662], ["O", 0.8, 0.8727, 0.1121], ["O", 0.4395, 0.404, 0.6614], ["O", 0.6221, 0.6627, 0.9735], ["O", 0.7544, 0.1847, 0.5406], ["O", 0.0297, 0.5592, 0.8155], ["O", 0.5377, 0.7622, 0.7678], ["O", 0.6605, 0.8584, 0.5547], ["O", 0.786, 0.0986, 0.1184], ["La", 0.1814, 0.5142, 0.0132], ["O", 0.392, 0.2346, 0.1892], ["O", 0.3015, 0.0156, 0.5679], ["La", 0.11, 0.7767, 0.8006], ["La", 0.4428, 0.6007, 0.6231], ["O", 0.0102, 0.9802, 0.1251], ["O", 0.382, 0.8113, 0.1053], ["La", 0.96, 0.8715, 0.4933], ["O", 0.2867, 0.5612, 0.4904], ["O", 0.2655, 0.3027, 0.9774], ["O", 0.7082, 0.9917, 0.8795], ["O", 0.5188, 0.0022, 0.7252], ["O", 0.5414, 0.187, 0.9173], ["O", 0.2597, 0.6272, 0.7585], ["O", 0.1894, 0.7259, 0.9822], ["Al", 0.4508, 0.7436, 0.2209], ["Al", 0.1491, 0.5296, 0.7182], ["O", 0.8601, 0.6849, 0.4709], ["O", 0.777, 0.5875, 0.241], ["La", 0.3836, 0.7527, 0.9188], ["O", 0.5823, 0.0121, 0.0579], ["Al", 0.2935, 0.0143, 0.8459], ["O", 0.8639, 0.9882, 0.6741], ["Al", 0.9481, 0.433, 0.86], ["Al", 0.8581, 0.8725, 0.774], ["La", 0.6027, 0.2361, 0.1162], ["Al", 0.5483, 0.0351, 0.8977], ["O", 0.4289, 0.3434, 0.4217], ["O", 0.013, 0.6231, 0.1331], ["O", 0.1985, 0.3881, 0.7272], ["O", 0.0889, 0.7071, 0.3741], ["Al", 0.548, 0.865, 0.6552], ["O", 0.9496, 0.7791, 0.6782], ["O", 0.2374, 0.4279, 0.1841], ["La", 0.4145, 0.001, 0.1682], ["La", 0.112, 0.2235, 0.8046], ["O", 0.555, 0.5742, 0.4579]]}, "structure_after_r2scan": {"lattice_angstrom": [[11.801, 0.167, 0.053], [0.167, 11.934, -0.246], [0.053, -0.246, 10.668]], "sites_fractional": [["Al", 0.8898, 0.0448, 0.2252], ["O", 0.1724, 0.7938, 0.5636], ["O", 0.8063, 0.3227, 0.2123], ["Al", 0.2895, 0.863, 0.6153], ["La", 0.7856, 0.1628, 0.7929], ["O", 0.1635, 0.2178, 0.1671], ["O", 0.9419, 0.1674, 0.9421], ["La", 0.9205, 0.2638, 0.4787], ["O", 0.8238, 0.4569, 0.9211], ["O", 0.145, 0.0621, 0.9042], ["O", 0.6018, 0.39, 0.2959], ["O", 0.5, 0.1493, 0.5645], ["O", 0.844, 0.9837, 0.3632], ["O", 0.3115, 0.146, 0.3822], ["La", 0.8429, 0.6462, 0.0492], ["Al", 0.2859, 0.2859, 0.1122], ["La", 0.4591, 0.2933, 0.8698], ["O", 0.9304, 0.3103, 0.715], ["Al", 0.1162, 0.0855, 0.2218], ["La", 0.4223, 0.4924, 0.3246], ["O", 0.5051, 0.6293, 0.1994], ["Al", 0.1897, 0.6744, 0.4508], ["Al", 0.2103, 0.0746, 0.4687], ["La", 0.8445, 0.626, 0.6292], ["O", 0.5841, 0.4282, 0.9947], ["O", 0.5168, 0.8442, 0.3234], ["O", 0.4126, 0.7855, 0.5986], ["La", 0.6822, 0.0259, 0.4905], ["O", 0.0653, 0.5972, 0.5359], ["O", 0.797, 0.4453, 0.4561], ["O", 0.6684, 0.3217, 0.7753], ["O", 0.2332, 0.0024, 0.1579], ["Al", 0.4172, 0.0684, 0.6544], ["Al", 0.4483, 0.1916, 0.4177], ["O", 0.2605, 0.8905, 0.7788], ["La", 0.615, 0.3689, 0.5629], ["O", 0.9757, 0.1575, 0.2769], ["O", 0.7869, 0.7427, 0.8193], ["O", 0.1262, 0.179, 0.5491], ["La", 0.9675, 0.5638, 0.3342], ["Al", 0.7313, 0.9373, 0.051], ["O", 0.671, 0.5503, 0.7512], ["Al", 0.6847, 0.444, 0.8669], ["Al", 0.0083, 0.0356, 0.9626], ["La", 0.9847, 0.3142, 0.1232], ["La", 0.1638, 0.8279, 0.1864], ["O", 0.3316, 0.1333, 0.7723], ["Al", 0.6572, 0.6806, 0.8374], ["O", 0.2993, 0.709, 0.333], ["O", 0.4059, 0.9853, 0.9435], ["La", 0.6547, 0.7083, 0.3738], ["La", 0.2108, 0.3438, 0.4454], ["Al", 0.7404, 0.4355, 0.2982], ["Al", 0.5298, 0.565, 0.0451], ["O", 0.0344, 0.38, 0.3582], ["O", 0.4007, 0.5826, 0.9656], ["O", 0.5553, 0.1288, 0.32], ["O", 0.9533, 0.9219, 0.8763], ["O", 0.1218, 0.9979, 0.3681], ["O", 0.0554, 0.3858, 0.9227], ["O", 0.8038, 0.8232, 0.1111], ["O", 0.461, 0.408, 0.704], ["O", 0.642, 0.6425, 0.9903], ["O", 0.7454, 0.2032, 0.5437], ["O", 0.9911, 0.5511, 0.7633], ["O", 0.538, 0.7527, 0.7915], ["O", 0.6565, 0.8257, 0.5625], ["O", 0.7749, 0.0657, 0.1267], ["La", 0.1943, 0.5194, 0.0006], ["O", 0.4226, 0.2225, 0.1159], ["O", 0.309, 0.9984, 0.5632], ["La", 0.0892, 0.7756, 0.7941], ["La", 0.4084, 0.5802, 0.6587], ["O", 0.0121, 0.9968, 0.1253], ["O", 0.3625, 0.8181, 0.1322], ["La", 0.9685, 0.8659, 0.4727], ["O", 0.2759, 0.5483, 0.4896], ["O", 0.2721, 0.3241, 0.9519], ["O", 0.7209, 0.9563, 0.8805], ["O", 0.5191, 0.9759, 0.7235], ["O", 0.5941, 0.148, 0.9149], ["O", 0.2174, 0.6112, 0.7613], ["O", 0.1716, 0.7332, 0.9894], ["Al", 0.4216, 0.7513, 0.2573], ["Al", 0.1221, 0.5322, 0.6678], ["O", 0.8488, 0.7106, 0.4398], ["O", 0.7719, 0.5662, 0.2356], ["La", 0.3705, 0.7725, 0.9292], ["O", 0.583, 0.9487, 0.0571], ["Al", 0.2824, 0.0224, 0.8658], ["O", 0.8171, 0.9969, 0.6602], ["Al", 0.9431, 0.4236, 0.8265], ["Al", 0.8331, 0.888, 0.7762], ["La", 0.6306, 0.2281, 0.1498], ["Al", 0.5617, 0.0035, 0.9019], ["O", 0.4225, 0.3342, 0.4445], ["O", 0.0147, 0.5481, 0.1202], ["O", 0.1647, 0.3925, 0.6542], ["O", 0.0782, 0.7267, 0.3443], ["Al", 0.5392, 0.835, 0.6588], ["O", 0.9321, 0.8002, 0.6676], ["O", 0.2723, 0.4211, 0.1912], ["La", 0.4244, 0.012, 0.1807], ["La", 0.1301, 0.2406, 0.7844], ["O", 0.5455, 0.5703, 0.4874]]}, "notes_on_the_results": {"known_limit": "Against 12 measured cases on GaN and SiC, ten of this method's conduction edges were within about 0.8 eV, as often high as low. MgO's was about 3 eV too low, and that of an oxide of Al and Ti 1.5 eV too high. So a change in the barrier for electrons between insulators was no better than predicting none. "}, "run_times": ["r²SCAN and HSE06 on the channel's crystal in our DFT code (8 atoms): 8 s on 16 vCPUs (Intel Xeon).", "melt, quench and vibrations of the glass with PET-MAD, 6 runs (105 atoms): 854 to 948 s each on 4 vCPUs (Intel Xeon).", "r²SCAN relaxation of the glass in our DFT code, 6 runs (105 atoms): 147 to 746 s each on 16 vCPUs (AMD EPYC, Intel Xeon).", "levels of the glass in our DFT code, once with HSE06 and twice with dielectric-dependent PBE0, 6 runs (105 atoms): 318 to 396 s each on 16 vCPUs (AMD EPYC, Intel Xeon).", "melt and quench of the insulator on the channel with PET-MAD, 10 runs (280 atoms): 1,073 to 2,052 s each on 16 vCPUs (AMD EPYC, Intel Xeon).", "r²SCAN relaxation of the stack in our DFT code, 10 runs (376 atoms): 181 to 873 s each on 16 vCPUs (AMD EPYC, Intel Xeon)."]}